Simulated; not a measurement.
{"formula": "BaNiIrGe2", "space_group": "I-4m2", "property": "optical response and colour of a metal", "method": {"name": "r²SCAN", "program": "dft", "known_error": "In our tests on 21 metals, its reflectance near 633 nm missed the measured one by 4 percentage points in the median, but by 19 to 28 in copper, TiN and AuAl₂, and in an earlier test by 38 in VN."}, "notes": ["The spectrum is that of independent particles, without local fields or spin–orbit coupling. The free electrons' damping isn't calculated, but taken as 0.1 eV. The transitions between bands are smeared by 0.1 eV, and their lifetimes, which would smooth peaks and dips, are left out.", "A reflectance is a flat surface's at normal incidence, and the colour is that of its mirror reflection in daylight. They and ε are means over polarisations. The film is free-standing and has that mean ε, and the sunlight is AM1.5G. The sphere is far smaller than the wavelength, and a value for a range is a mean over photon energy. The dip is the lowest clear local minimum from 390 to 750 nm, and its place is only rough.", "The lowest plasmon is taken as the first energy at which ε₁ rises through zero with an ε₂ under 2, or under 5 if that zero is sharp. The strongest peak of energy loss can lie far higher. Over 8 eV ε₁ often grazes zero, so the plasmon can be many eV wide, and another zero could have counted. Its energy hasn't been tested against measurement."], "values": {"unscreened_plasma_energy_of_free_electrons_eV": 3.61, "least_unscreened_plasma_energy_over_polarisations_eV": 2.84, "polarisation_of_plasmon_and_onset": "across c", "lowest_plasmon_eV": 12.66, "interband_onset_eV": null, "reflectance_percent": {"450 nm": 37, "550 nm": 45, "633 nm": 58, "650 nm": 59}, "permittivity_at_633_nm": {"ε1": -4.0, "ε2": 16}, "dip_in_reflectance": {"wavelength_nm": 460, "reflectance_percent": 37}, "interband_ε2": {"0.5 eV": 37, "0.75 eV": 29, "1 eV": 21, "1.25 eV": 21, "1.5 eV": 18, "2 eV": 14, "3 eV": 9.8, "5 eV": 6.7}, "plasmonic_quality_−ε1/ε2_at_633_nm": 0.26, "colour_CIELAB": {"L*": 74, "a*": 9, "b*": 11, "C*": 14}, "sunlight_absorbed_by_an_opaque_piece_percent": 48, "daylight_through_a_10_nm_film_percent": 37, "width_of_hyperbolic_range_eV": 0.0, "absorption_of_a_small_sphere_in_water_um2_per_um3": {"400 to 700 nm": 21, "700 to 1350 nm": 6.3}, "mean_interband_ε2_from_800_to_2500_nm": 25}, "structure": {"cell": {"a": 3.988, "c": 13.187}, "sites": [["Ba", "2a", 0, 0, 0], ["Ni", "2c", 0, 0.5, 0.25], ["Ir", "2d", 0, 0.5, 0.75], ["Ge", "4e", 0, 0, 0.3519]], "relaxed_in": "r²SCAN", "starting_structure": "a calculated one from the Alexandria database"}, "ground_state": {"method": "r²SCAN", "program": "dft", "energy_above_hull_meV_per_atom": 39, "magnetic_order": "none"}, "notes_on_the_results": {"notes": ["The free electrons' plasma energy is 3.61 eV (3.9 across c and 2.8 along c). The plasmon is given for light polarised across c, where the crystal conducts best. That polarisation's ε₁ first rises through zero at 1.07 eV, but with an ε₂ of 20 that is too damped to count as a plasmon. The lowest zero that is sharp, or has little loss, is the plasmon at 12.66 eV.", "For light polarised across c, the ε₂ of the transitions between bands is already over 1 at 0.3 eV, the lowest energy that is looked at, so no onset is given. A clear window, in which it stays under 1 just above the plasmon, is looked for only where the plasmon lies under 5 eV.", "At 633 nm, depending on the polarisation, it reflects 56% across c and 63% along c, a contrast of 7 points.", "Between 0.5 and 5 eV, a small sphere of it in water absorbs with its most prominent peak at 2.14 eV, where its cross-section for each volume is 25 μm² per μm³ and ε is −2.4 + 4.6i for the polarisation that absorbs most. By 5 eV that cross-section has risen further, to 66. The sphere's plasmon needs ε₁ near −3.5 and a small ε₂.", "From 2.96 eV to 5.30 eV, ε₁ is negative for one polarisation and positive for another, and that is the widest of several such stretches. But to count as hyperbolic it has to be larger in size than ε₂ in both, and no such range is 0.05 eV wide. Within that stretch it comes nearest at 4.00 eV, where ε is −2.4 + 6.7i across c and 4.4 + 7.5i along c."]}, "run_times": {"this_property": ["r²SCAN single point with independent-particle optics (5 atoms, 576 k-points, 85 bands, k·p interpolation between the k-points): 62 s on 4 vCPUs (AMD EPYC)."]}}